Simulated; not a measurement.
{"formula": "Tl2CdGeS4", "space_group": "I-42m", "property": "effective masses", "method": {"name": "r²SCAN+rVV10 without spin–orbit coupling or phonons, as the bare bands' conductivity masses, averaged over each edge's carriers at 300 K", "program": "The DFT code and BoltzTraP2 26.3.1", "known_error": "Without spin–orbit coupling, masses in compounds of Tl, Pb, Bi, Po or At can be far off, and in our tests on two lead chalcogenides were about four times the measured ones or more."}, "notes": ["A carrier's mass is the harmonic mean over directions.", "The distance to the next band is the least at one k-point, among the states within 0.1 eV of the edge.", "Spin–orbit coupling on its heavy atoms can change the masses markedly.", "Coordinates of k are in the reciprocal axes of the conventional cell.", "The remaining notes are on the crystal's structure and ground state.", "Without spin–orbit coupling, a narrow gap in r²SCAN+rVV10 of a compound of Sb, Te, Hg or Tl can be too wide as well as too narrow.", "With spin–orbit coupling a gap in r²SCAN+rVV10 is usually too narrow, so it needn't be nearer the real one than the gap without."], "structure": {"cell": {"a": 7.732, "c": 6.536}, "sites": [["Tl", "4c", 0, 0.5, 0], ["Cd", "2a", 0, 0, 0], ["Ge", "2b", 0, 0, 0.5], ["S", "8i", 0.1607, 0.1607, 0.2879]], "relaxed_in": "r²SCAN+rVV10", "starting_structure": "a calculated one, made by putting other elements into a structure from the Materials Project or the Crystallography Open Database and relaxing it with the learned potential PET-OMat"}, "values": {"electron_mass_mₑ": 0.48, "electron_masses_by_direction_mₑ": {"in the ab plane": 0.71, "along c": 0.29}, "electron_density_of_states_mass_mₑ": 0.51, "effective_density_of_conduction_states_at_300_K_per_cm3": 9.1e+18, "conduction_bottom_at": "zone-boundary point k = (1, 0, 0)", "distance_to_the_next_conduction_band_eV": 1.41, "hole_mass_mₑ": 0.72, "hole_masses_by_direction_mₑ": {"in the ab plane": 0.51, "along c": 4.0}, "hole_density_of_states_mass_mₑ": 1.1, "effective_density_of_valence_states_at_300_K_per_cm3": 2.7e+19, "valence_top_at": "zone-boundary point k = (1, 0, 0)", "distance_to_the_next_valence_band_eV": 0.88}, "ground_state": {"method": "r²SCAN+rVV10", "program": "dft", "energy_above_hull_meV_per_atom": 0, "magnetic_order": "none"}, "run_times": {"this_property": ["r²SCAN+rVV10 single point with band energies, 2 runs (8 atoms, 45 k-points): 19 s (bands at 36 k-points) and 34 s (bands at 84 k-points) on 4 vCPUs (Intel Xeon).", "r²SCAN+rVV10 single point with band energies, 4 runs (8 atoms, 45 k-points): from 5 s (bands at 138 k-points) to 19 s (bands at 320 k-points) on 16 vCPUs, summing to 43 s.", "BoltzTraP2, band interpolation and Boltzmann transport (8 atoms, 2 bands, 355 irreducible k-points): 12 s on 4 vCPUs (AMD EPYC).", "Together these used 16 vCPU-minutes."]}}